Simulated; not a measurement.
{"material": "amorphous SiO₂/largely crystalline HfO₂ with an oxide layer of Ge, at 10.9×10¹⁴ cations/cm²", "family": "thinner and thicker dipole layers between amorphous silica and largely crystalline hafnia", "design": {"dopant": "Ge", "codopant": null, "share": 50, "cations": 12}, "added_cations_1e14_per_cm2": {"Ge": 10.88}, "method": "Learned potentials made this structure. NEP89 quenched the two films, and PET-MAD relaxed them, and then, with every mass set to 25 u, melted the middle of the stack at 5000 K, held it at 3200 K for 4.5 ps, cooled it to 1400 K in 9 ps and then to 100 K, and relaxed it. r²SCAN at 500 eV (PAW, Γ point, dipole correction) then relaxed it for up to 12 steps, towards 0.12 eV/Å. Atoms tagged 0 stayed where the potentials put them, and those tagged 2 moved as one body. The undoped stacks' and crystalline oxides' values were calculated beforehand in the DFT code, with the same PAW files. A threshold shift is the vacuum step of a blank, which is the same stack with a layer of HfO₂, less this stack's. The blank's layer has as many cations as this one. What HSE06 adds to the blank is taken from a blank with eight. No cell was tested for whether bonds still join the silica to the hafnia.", "check_against_measurements": "At this dose the method failed its check. With La, Al and Y, mean shifts from the blank were 0.37 V off, where predicting no shift gives 0.29, though the three came out in the measured order. From the stack with no layer, which wasn't the check's zero, they were 0.20 V off. The measured values were interpolated or scaled from other doses, and the other elements and quantities are unchecked at this one. No measured shift was compared for Ge.", "limits": "There is no silicon channel, gate metal or fixed charge, and the layer was put at the interface by hand. The potentials have no explicit long-range electrostatics. PET-MAD's energies favour large dipoles more than r²SCAN's do, so it probably exaggerates differences between layers. The slab's free faces can set its gap. The melt's height is fixed by an assumed volume for each oxide, which the added thickness mostly repeats.", "note": "This is one small glass. Its step scatters from glass to glass by 0.6 to 1.2 V, depending on the layer, so only the mean of many is a prediction. A state's shares are as the DFT code divides it among the atoms, and another division would give other shares.", "zero_of_the_shifts": "The blank only adds HfO₂ to HfO₂, which should shift nothing, yet its vacuum step lies 0.41 ± 0.05 V from that of the stack with no layer, for an unknown cause. So the zero of these shifts is unsure by about that much, and those from the blank were mostly more negative than the measured ones. This layer's mean shift is negative from the blank and positive from the stack with no layer, so the calculation doesn't show which way it moves a threshold.", "threshold_shift_of_all_cells_V": {"mean": -0.323, "standard_error": 0.074, "cells": 127, "mean_from_the_stack_with_no_layer": 0.088}, "r2SCAN": {"vacuum_step_hafnia_less_silica_eV": 0.089, "slab_gap_eV": 2.076, "highest_filled_state_shares": {"O": 0.95, "Si": 0.0, "Hf": 0.05, "Ge": 0.0}, "lowest_empty_state_shares": {"O": 0.58, "Si": 0.03, "Hf": 0.03, "Ge": 0.36}, "threshold_shift_V": -1.119, "largest_force_left_eV_per_angstrom": 0.095, "dopants": {"Ge": {"effective_coordination_number": 4.28, "oxygen_bond_angstrom": 1.788, "share_of_its_oxygens_on_Si": 0.31, "share_of_its_oxygens_on_Hf": 0.34}}, "Si_O_Si_bridges": 42, "oxygens_on_one_Si": 12, "O_O_bonds": 0}, "structure_from_the_learned_potentials": {"cell_angstrom": [10.5, 10.5, 31.0], "elements": "O Si O Si O O Si Si O Si O Si O O O O Si O O O O Si Si O O O Si O O O O O Si O O O O Si O O O O Si O O Si Si Si O O O Si O O Si O O O O O O Si Si O O O O O Si Si Si Si O Hf O O Hf O O O Hf Hf O O O Hf O Hf O Hf O O Hf O O O O Hf O O O O O Hf Hf O O Hf Hf O O Hf Hf O Hf O O Hf O O O O O O O O Hf O Hf O Hf O O O O O O Hf O O O Hf Hf Hf O O Ge O Ge O O O O O O Ge O O O O Ge Ge O Ge O Ge O O O O O O Ge Ge O O Ge O Ge Ge", "tags": "001110000111110001010111100110010101011101101011111100110110000000000011112222222112121111212222121111112121222222222121111222211122121211112111111111111111111111111111111111111111", "positions_angstrom": [[10.264, 2.8, 5.667], [2.263, 7.018, 7.211], [4.548, 4.967, 12.117], [8.403, 1.68, 14.057], [4.262, 7.284, 10.964], [3.798, 2.827, 8.456], [10.419, 5.594, 7.706], [8.931, 3.667, 6.175], [3.517, 6.931, 6.208], [5.389, 6.167, 11.395], [5.621, 2.017, 10.099], [3.986, 2.29, 9.936], [8.103, 4.359, 11.867], [5.904, 9.829, 13.762], [2.628, 7.058, 8.791], [5.298, 7.05, 8.032], [6.586, 6.3, 8.624], [1.621, 1.364, 13.508], [7.691, 7.498, 8.689], [8.888, 6.642, 10.925], [1.378, 5.684, 7.028], [1.786, 10.484, 12.671], [6.002, 9.202, 15.236], [9.079, 2.519, 10.131], [1.016, 0.139, 11.248], [4.754, 1.205, 6.514], [3.985, 2.627, 6.852], [5.655, 10.121, 11.288], [3.339, 10.021, 12.665], [5.816, 10.239, 8.485], [1.142, 0.468, 6.297], [2.241, 5.661, 11.074], [9.658, 3.0, 8.737], [4.85, 1.62, 13.044], [2.437, 2.69, 6.303], [3.548, 6.22, 14.736], [10.167, 6.987, 8.483], [8.16, 5.947, 12.196], [3.095, 3.127, 10.983], [7.072, 7.931, 15.255], [7.506, 3.908, 5.389], [1.692, 8.253, 10.792], [5.322, 0.39, 9.914], [3.308, 9.922, 7.607], [0.046, 3.391, 12.172], [5.055, 7.336, 6.444], [0.733, 9.44, 10.187], [9.084, 7.528, 9.577], [6.151, 5.672, 10.048], [8.395, 1.801, 12.446], [9.673, 8.938, 10.123], [3.024, 4.479, 11.86], [1.452, 8.335, 6.703], [1.031, 9.946, 8.703], [2.726, 7.078, 10.395], [3.673, 0.676, 9.973], [5.306, 8.948, 6.221], [8.766, 0.12, 14.397], [4.554, 8.562, 15.548], [5.923, 6.235, 5.579], [10.247, 4.506, 8.889], [1.723, 9.815, 7.282], [6.281, 4.722, 6.15], [6.855, 5.044, 7.64], [4.933, 3.802, 6.222], [8.547, 2.899, 7.558], [9.44, 5.187, 6.485], [0.447, 2.175, 8.152], [0.943, 2.064, 6.582], [4.836, 10.209, 7.179], [4.898, 0.014, 12.691], [9.025, 3.05, 11.646], [2.221, 7.572, 19.789], [0.896, 9.161, 20.754], [0.606, 6.371, 25.548], [0.601, 8.813, 25.609], [9.355, 2.425, 25.186], [2.351, 6.42, 23.589], [4.101, 6.37, 25.546], [2.352, 1.173, 23.605], [2.352, 7.666, 25.178], [1.977, 6.29, 18.187], [9.903, 5.423, 19.657], [9.352, 9.145, 23.796], [7.786, 8.01, 21.612], [5.854, 2.425, 25.187], [6.663, 9.966, 16.524], [5.636, 0.901, 17.563], [5.657, 5.861, 16.635], [2.426, 6.379, 21.516], [5.849, 6.424, 23.588], [0.488, 5.018, 17.456], [0.605, 5.007, 24.071], [2.352, 3.891, 23.789], [7.603, 8.813, 25.611], [0.603, 3.569, 25.605], [3.836, 2.332, 18.218], [9.352, 7.669, 25.179], [1.059, 2.47, 18.35], [3.99, 7.704, 21.649], [5.324, 6.623, 19.814], [9.371, 2.756, 20.465], [4.126, 10.285, 18.394], [9.316, 6.631, 21.434], [4.103, 10.259, 24.087], [2.844, 10.04, 20.504], [9.355, 6.421, 23.592], [0.59, 3.671, 20.357], [7.604, 10.261, 24.089], [5.854, 3.895, 23.792], [7.604, 1.127, 25.564], [2.353, 2.422, 25.187], [0.603, 10.259, 24.088], [9.356, 3.891, 23.787], [7.606, 5.007, 24.068], [0.606, 1.126, 25.564], [4.101, 8.811, 25.607], [7.568, 1.925, 20.628], [4.104, 1.125, 25.562], [2.289, 4.101, 13.329], [4.009, 4.979, 21.866], [7.865, 0.204, 21.491], [0.482, 10.431, 22.011], [5.854, 9.149, 23.799], [7.606, 3.57, 25.602], [5.853, 1.177, 23.605], [5.852, 7.667, 25.178], [2.276, 5.01, 19.797], [7.788, 9.37, 19.998], [9.158, 3.424, 17.234], [4.102, 5.007, 24.07], [2.352, 9.146, 23.796], [7.557, 5.54, 21.839], [9.354, 1.172, 23.606], [7.505, 4.976, 18.682], [7.601, 6.372, 25.542], [0.699, 7.467, 21.861], [2.523, 1.017, 19.106], [0.648, 4.91, 21.905], [5.739, 2.696, 20.721], [4.102, 3.568, 25.603], [4.104, 3.68, 20.349], [4.075, 8.61, 19.65], [6.031, 7.077, 21.657], [0.897, 9.375, 13.499], [0.869, 10.238, 18.858], [9.87, 6.485, 15.026], [0.942, 5.838, 14.92], [9.131, 5.06, 18.029], [7.037, 7.646, 18.221], [8.862, 6.316, 16.592], [8.923, 9.262, 17.682], [1.395, 3.271, 15.441], [0.826, 7.734, 17.439], [4.263, 3.529, 15.261], [7.96, 8.061, 16.765], [5.86, 9.03, 20.412], [0.526, 10.4, 16.171], [7.205, 0.745, 19.032], [7.02, 2.219, 14.654], [0.185, 9.326, 17.538], [0.399, 3.286, 16.969], [4.844, 4.592, 18.654], [5.255, 2.102, 14.697], [8.978, 6.129, 13.588], [2.52, 4.814, 15.065], [9.689, 2.559, 14.592], [2.959, 4.828, 16.877], [2.412, 2.474, 20.554], [6.032, 2.79, 17.037], [9.672, 8.222, 15.289], [6.639, 6.551, 12.37], [10.253, 9.786, 14.717], [0.738, 2.842, 13.695], [4.684, 0.854, 15.746], [9.602, 8.35, 20.062], [6.124, 5.987, 18.383], [3.673, 7.335, 17.719], [4.358, 6.946, 16.107], [4.507, 3.691, 17.126]]}, "structure_after_r2SCAN": {"cell_angstrom": [10.5, 10.5, 31.0], "elements": "O Si O Si O O Si Si O Si O Si O O O O Si O O O O Si Si O O O Si O O O O O Si O O O O Si O O O O Si O O Si Si Si O O O Si O O Si O O O O O O Si Si O O O O O Si Si Si Si O Hf O O Hf O O O Hf Hf O O O Hf O Hf O Hf O O Hf O O O O Hf O O O O O Hf Hf O O Hf Hf O O Hf Hf O Hf O O Hf O O O O O O O O Hf O Hf O Hf O O O O O O Hf O O O Hf Hf Hf O O Ge O Ge O O O O O O Ge O O O O Ge Ge O Ge O Ge O O O O O O Ge Ge O O Ge O Ge Ge", "tags": "001110000111110001010111100110010101011101101011111100110110000000000011112222222112121111212222121111112121222222222121111222211122121211112111111111111111111111111111111111111111", "positions_angstrom": [[10.264, 2.8, 5.667], [2.263, 7.018, 7.211], [4.546, 4.94, 12.11], [8.407, 1.482, 14.023], [4.243, 7.258, 10.967], [3.798, 2.827, 8.456], [10.419, 5.594, 7.706], [8.931, 3.667, 6.175], [3.517, 6.931, 6.208], [5.374, 6.141, 11.387], [5.643, 2.007, 10.088], [4.008, 2.271, 9.928], [8.065, 4.308, 11.785], [5.915, 9.665, 13.731], [2.628, 7.058, 8.791], [5.298, 7.05, 8.032], [6.586, 6.3, 8.624], [1.722, 1.296, 13.445], [7.691, 7.498, 8.689], [8.885, 6.617, 10.918], [1.378, 5.684, 7.028], [1.848, 10.406, 12.635], [5.974, 9.045, 15.212], [9.096, 2.479, 10.121], [1.04, 0.105, 11.235], [4.754, 1.205, 6.514], [3.985, 2.627, 6.852], [5.716, 10.082, 11.26], [3.394, 9.929, 12.597], [5.816, 10.239, 8.485], [1.142, 0.468, 6.297], [2.238, 5.619, 11.065], [9.658, 3.0, 8.737], [4.921, 1.509, 13.056], [2.437, 2.69, 6.303], [3.446, 6.088, 14.744], [10.167, 6.987, 8.483], [8.14, 5.883, 12.166], [3.118, 3.098, 10.971], [7.061, 7.785, 15.223], [7.506, 3.908, 5.389], [1.66, 8.207, 10.78], [5.35, 0.382, 9.919], [3.308, 9.922, 7.607], [-0.004, 3.313, 12.206], [5.055, 7.336, 6.444], [0.726, 9.416, 10.18], [9.081, 7.518, 9.582], [6.126, 5.659, 10.029], [8.337, 1.748, 12.429], [9.663, 8.933, 10.12], [3.025, 4.44, 11.859], [1.452, 8.335, 6.703], [1.031, 9.946, 8.703], [2.711, 7.044, 10.398], [3.704, 0.657, 9.966], [5.306, 8.948, 6.221], [8.778, -0.098, 14.235], [4.527, 8.388, 15.486], [5.923, 6.235, 5.579], [10.247, 4.506, 8.889], [1.723, 9.815, 7.282], [6.281, 4.722, 6.15], [6.855, 5.044, 7.64], [4.933, 3.802, 6.222], [8.547, 2.899, 7.558], [9.44, 5.187, 6.485], [0.447, 2.175, 8.152], [0.943, 2.064, 6.582], [4.836, 10.209, 7.179], [4.949, -0.08, 12.676], [8.987, 2.991, 11.642], [2.11, 7.287, 19.773], [0.744, 8.854, 20.7], [0.451, 6.021, 25.525], [0.446, 8.463, 25.587], [9.201, 2.075, 25.164], [2.197, 6.07, 23.566], [3.947, 6.02, 25.524], [2.198, 0.823, 23.582], [2.197, 7.316, 25.156], [1.892, 6.048, 18.164], [9.794, 5.17, 19.614], [9.197, 8.795, 23.773], [7.637, 7.728, 21.62], [5.7, 2.075, 25.164], [6.59, 9.771, 16.538], [5.542, 0.686, 17.58], [5.583, 5.715, 16.611], [2.282, 6.074, 21.503], [5.695, 6.074, 23.566], [0.405, 4.791, 17.417], [0.45, 4.658, 24.048], [2.198, 3.541, 23.767], [7.449, 8.463, 25.588], [0.448, 3.22, 25.583], [3.73, 2.108, 18.18], [9.198, 7.319, 25.157], [0.951, 2.192, 18.228], [3.83, 7.417, 21.645], [5.215, 6.398, 19.796], [9.223, 2.489, 20.383], [4.028, 10.06, 18.384], [9.15, 6.346, 21.424], [3.948, 9.91, 24.064], [2.686, 9.78, 20.458], [9.201, 6.071, 23.57], [0.458, 3.39, 20.319], [7.449, 9.911, 24.067], [5.7, 3.546, 23.769], [7.45, 0.778, 25.541], [2.199, 2.073, 25.165], [0.448, 9.91, 24.065], [9.202, 3.541, 23.765], [7.452, 4.657, 24.046], [0.452, 0.776, 25.541], [3.946, 8.461, 25.585], [7.435, 1.648, 20.63], [3.95, 0.775, 25.54], [2.289, 4.01, 13.294], [3.866, 4.667, 21.826], [7.708, -0.066, 21.495], [0.311, 10.079, 21.977], [5.699, 8.799, 23.777], [7.452, 3.22, 25.579], [5.699, 0.827, 23.582], [5.698, 7.317, 25.156], [2.146, 4.729, 19.753], [7.632, 9.094, 20.025], [9.066, 3.246, 17.118], [3.948, 4.657, 24.048], [2.197, 8.796, 23.774], [7.404, 5.255, 21.788], [9.199, 0.822, 23.584], [7.413, 4.78, 18.601], [7.446, 6.023, 25.519], [0.55, 7.152, 21.809], [2.396, 0.751, 19.048], [0.51, 4.578, 21.873], [5.598, 2.422, 20.638], [3.948, 3.218, 25.581], [3.964, 3.41, 20.284], [3.946, 8.375, 19.662], [5.874, 6.803, 21.678], [0.981, 9.282, 13.448], [0.747, 9.973, 18.807], [9.827, 6.328, 15.004], [0.847, 5.584, 14.871], [9.044, 4.846, 17.975], [6.924, 7.455, 18.225], [8.81, 6.169, 16.561], [8.87, 9.036, 17.602], [1.374, 3.104, 15.392], [0.775, 7.501, 17.363], [4.255, 3.363, 15.238], [7.857, 7.844, 16.78], [5.704, 8.784, 20.451], [0.497, 10.201, 16.114], [7.089, 0.475, 19.034], [7.053, 1.975, 14.707], [0.121, 9.091, 17.442], [0.306, 3.067, 16.883], [4.756, 4.372, 18.618], [5.279, 1.947, 14.741], [8.94, 5.97, 13.563], [2.458, 4.661, 15.045], [9.729, 2.282, 14.579], [2.889, 4.617, 16.847], [2.272, 2.196, 20.486], [5.939, 2.567, 17.014], [9.711, 8.053, 15.173], [6.632, 6.516, 12.345], [10.272, 9.609, 14.628], [0.741, 2.7, 13.674], [4.653, 0.651, 15.706], [9.43, 8.076, 20.032], [6.014, 5.774, 18.365], [3.57, 7.149, 17.691], [4.292, 6.801, 16.097], [4.407, 3.469, 17.104]]}, "run_times": ["melt and quench of 2 cells with the learned potential PET-MAD, 64 runs (180 atoms): 3,212 to 9,440 s each on 4 vCPUs (AMD EPYC, Intel Xeon).", "r²SCAN relaxation, 128 runs (180 atoms): 86 to 940 s each on 16 vCPUs (AMD EPYC, Intel Xeon).", "HSE06 single point, 4 runs (180 atoms): 495 to 1,134 s each on 16 vCPUs (AMD EPYC)."]}